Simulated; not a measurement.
{"series": "Ions by the loss of Br from AsBrX, in the gas", "what_changes": "the ligand X", "about": "These values are gathered from the members' own records, and the series may have further members that aren't given here. A pair of members is compared in the methods that have both. The methods disagree on it if two put it in opposite orders, each by more than any stated margin, and it's otherwise too close to tell if one is within that margin. Signs are counted likewise. A percentage is null where the mean size is within the margin. Agreement between methods doesn't show that they're right.", "quantities": [{"quantity": "the threshold at 0 K of dissociative attachment, with the electron on what is lost, in eV", "methods_and_checks": ["A threshold is the least energy that an electron has to bring for the parts at rest, with no barrier or resonance calculated, and a negative one means that the step gives out energy. Single points in PySCF, in a triple-zeta basis with diffuse functions (quadruple zeta for CCSD(T)), on ωB97X-D3(BJ) structures, with a shared spin–orbit shift and, unless the value is vertical, zero-point energy. A member may never have been made. Each ion has the lowest form that any start reached. Other isomers weren't searched for, and may lie lower. Thresholds of attachment aren't checked against measurements."], "members": [{"member": "e⁻ + AsHBr → AsH + Br⁻ (X = H)", "ωB97M-V": -0.68, "PBE0-D3(BJ)": -0.57, "r²SCAN-D4": -0.61, "B2GP-PLYP-D3(BJ)": -0.66, "CCSD(T)": -0.77}, {"member": "e⁻ + AsFBr → AsF + Br⁻ (X = F)", "ωB97M-V": -0.56, "PBE0-D3(BJ)": -0.45, "r²SCAN-D4": -0.45, "B2GP-PLYP-D3(BJ)": -0.54, "CCSD(T)": -0.63}, {"member": "e⁻ + AsClBr → AsCl + Br⁻ (X = Cl)", "ωB97M-V": -0.69, "PBE0-D3(BJ)": -0.57, "r²SCAN-D4": -0.59, "B2GP-PLYP-D3(BJ)": -0.65, "CCSD(T)": -0.75}, {"member": "e⁻ + AsBr2 → AsBr + Br⁻ (X = Br)", "ωB97M-V": -0.71, "PBE0-D3(BJ)": -0.59, "r²SCAN-D4": -0.62, "B2GP-PLYP-D3(BJ)": -0.67, "CCSD(T)": -0.77}], "agreement": {"margin": 0.05, "all methods": {"on_each_member's_sign": {"agree": 4, "disagree": 0}, "on_each_pair's_order": {"agree": 3, "disagree": 0, "too_close_to_tell": 3}}, "PBE0-D3(BJ) against ωB97M-V": {"on_each_member's_sign": {"agree": 4, "disagree": 0}, "on_each_pair's_order": {"agree": 3, "disagree": 0, "too_close_to_tell": 3}, "mean_difference": 0.115, "mean_absolute_difference_as_percent_of_the_mean_size": 17.4, "mean_absolute_difference_in_changes_between_members_as_percent_of_their_mean_size": 8.7}, "r²SCAN-D4 against ωB97M-V": {"on_each_member's_sign": {"agree": 4, "disagree": 0}, "on_each_pair's_order": {"agree": 3, "disagree": 0, "too_close_to_tell": 3}, "mean_difference": 0.0925, "mean_absolute_difference_as_percent_of_the_mean_size": 14.0, "mean_absolute_difference_in_changes_between_members_as_percent_of_their_mean_size": 28.3}, "B2GP-PLYP-D3(BJ) against ωB97M-V": {"on_each_member's_sign": {"agree": 4, "disagree": 0}, "on_each_pair's_order": {"agree": 3, "disagree": 0, "too_close_to_tell": 3}, "mean_difference": 0.03, "mean_absolute_difference_as_percent_of_the_mean_size": 4.5, "mean_absolute_difference_in_changes_between_members_as_percent_of_their_mean_size": 17.4}, "CCSD(T) against ωB97M-V": {"on_each_member's_sign": {"agree": 4, "disagree": 0}, "on_each_pair's_order": {"agree": 3, "disagree": 0, "too_close_to_tell": 3}, "mean_difference": -0.07, "mean_absolute_difference_as_percent_of_the_mean_size": 10.6, "mean_absolute_difference_in_changes_between_members_as_percent_of_their_mean_size": 21.7}}}, {"quantity": "the threshold at 0 K of dissociative ionisation, in eV", "methods_and_checks": ["A threshold is the least energy that an electron has to bring for the parts at rest, with no barrier or resonance calculated, and a negative one means that the step gives out energy. Single points in PySCF, in a triple-zeta basis with diffuse functions (quadruple zeta for CCSD(T)), on ωB97X-D3(BJ) structures, with a shared spin–orbit shift and, unless the value is vertical, zero-point energy. A member may never have been made. Each ion has the lowest form that any start reached. Other isomers weren't searched for, and may lie lower. The check that follows covers only the members that are marked as within it. On 16 measured thresholds of dissociative ionisation (of halomethanes, three hydrides and three carbonyls), ωB97M-V is off by a mean of 0.25 eV (2.1%), which passes the limit of 3% that was set beforehand, as do its trends."], "members": [{"member": "e⁻ + AsHBr → AsH⁺ + Br + 2 e⁻ (X = H)", "ωB97M-V": 11.98, "PBE0-D3(BJ)": 12.32, "r²SCAN-D4": 12.51, "B2GP-PLYP-D3(BJ)": 12.06, "CCSD(T)": 12.04}, {"member": "e⁻ + AsFBr → AsF⁺ + Br + 2 e⁻ (X = F)", "ωB97M-V": 11.9, "PBE0-D3(BJ)": 12.21, "r²SCAN-D4": 12.34, "B2GP-PLYP-D3(BJ)": 11.98, "CCSD(T)": 11.96}, {"member": "e⁻ + AsClBr → AsCl⁺ + Br + 2 e⁻ (X = Cl)", "ωB97M-V": 11.41, "PBE0-D3(BJ)": 11.69, "r²SCAN-D4": 11.78, "B2GP-PLYP-D3(BJ)": 11.5, "CCSD(T)": 11.46}, {"member": "e⁻ + AsBr2 → AsBr⁺ + Br + 2 e⁻ (X = Br)", "ωB97M-V": 11.21, "PBE0-D3(BJ)": 11.45, "r²SCAN-D4": 11.53, "B2GP-PLYP-D3(BJ)": 11.26, "CCSD(T)": 11.23}], "agreement": {"margin": 0.05, "all methods": {"on_each_member's_sign": {"agree": 4, "disagree": 0}, "on_each_pair's_order": {"agree": 6, "disagree": 0}}, "PBE0-D3(BJ) against ωB97M-V": {"on_each_member's_sign": {"agree": 4, "disagree": 0}, "on_each_pair's_order": {"agree": 6, "disagree": 0}, "mean_difference": 0.292, "mean_absolute_difference_as_percent_of_the_mean_size": 2.5, "mean_absolute_difference_in_changes_between_members_as_percent_of_their_mean_size": 11.8}, "r²SCAN-D4 against ωB97M-V": {"on_each_member's_sign": {"agree": 4, "disagree": 0}, "on_each_pair's_order": {"agree": 6, "disagree": 0}, "mean_difference": 0.415, "mean_absolute_difference_as_percent_of_the_mean_size": 3.6, "mean_absolute_difference_in_changes_between_members_as_percent_of_their_mean_size": 25.0}, "B2GP-PLYP-D3(BJ) against ωB97M-V": {"on_each_member's_sign": {"agree": 4, "disagree": 0}, "on_each_pair's_order": {"agree": 6, "disagree": 0}, "mean_difference": 0.075, "mean_absolute_difference_as_percent_of_the_mean_size": 0.6, "mean_absolute_difference_in_changes_between_members_as_percent_of_their_mean_size": 4.3}, "CCSD(T) against ωB97M-V": {"on_each_member's_sign": {"agree": 4, "disagree": 0}, "on_each_pair's_order": {"agree": 6, "disagree": 0}, "mean_difference": 0.0475, "mean_absolute_difference_as_percent_of_the_mean_size": 0.4, "mean_absolute_difference_in_changes_between_members_as_percent_of_their_mean_size": 4.6}}}, {"quantity": "the threshold at 0 K of dissociative attachment, with the electron on what remains, in eV", "methods_and_checks": ["A threshold is the least energy that an electron has to bring for the parts at rest, with no barrier or resonance calculated, and a negative one means that the step gives out energy. Single points in PySCF, in a triple-zeta basis with diffuse functions (quadruple zeta for CCSD(T)), on ωB97X-D3(BJ) structures, with a shared spin–orbit shift and, unless the value is vertical, zero-point energy. A member may never have been made. Each ion has the lowest form that any start reached. Other isomers weren't searched for, and may lie lower. Thresholds of attachment aren't checked against measurements."], "members": [{"member": "e⁻ + AsHBr → AsH⁻ + Br (X = H)", "ωB97M-V": 1.5, "PBE0-D3(BJ)": 1.66, "r²SCAN-D4": 1.66, "B2GP-PLYP-D3(BJ)": 1.6, "CCSD(T)": 1.47}, {"member": "e⁻ + AsFBr → AsF⁻ + Br (X = F)", "ωB97M-V": 1.64, "PBE0-D3(BJ)": 1.84, "r²SCAN-D4": 1.9, "B2GP-PLYP-D3(BJ)": 1.75, "CCSD(T)": 1.65}, {"member": "e⁻ + AsClBr → AsCl⁻ + Br (X = Cl)", "ωB97M-V": 1.23, "PBE0-D3(BJ)": 1.45, "r²SCAN-D4": 1.5, "B2GP-PLYP-D3(BJ)": 1.35, "CCSD(T)": 1.22}, {"member": "e⁻ + AsBr2 → AsBr⁻ + Br (X = Br)", "ωB97M-V": 1.12, "PBE0-D3(BJ)": 1.34, "r²SCAN-D4": 1.4, "B2GP-PLYP-D3(BJ)": 1.25, "CCSD(T)": 1.1}], "agreement": {"margin": 0.05, "all methods": {"on_each_member's_sign": {"agree": 4, "disagree": 0}, "on_each_pair's_order": {"agree": 6, "disagree": 0}}, "PBE0-D3(BJ) against ωB97M-V": {"on_each_member's_sign": {"agree": 4, "disagree": 0}, "on_each_pair's_order": {"agree": 6, "disagree": 0}, "mean_difference": 0.2, "mean_absolute_difference_as_percent_of_the_mean_size": 14.6, "mean_absolute_difference_in_changes_between_members_as_percent_of_their_mean_size": 10.9}, "r²SCAN-D4 against ωB97M-V": {"on_each_member's_sign": {"agree": 4, "disagree": 0}, "on_each_pair's_order": {"agree": 6, "disagree": 0}, "mean_difference": 0.242, "mean_absolute_difference_as_percent_of_the_mean_size": 17.7, "mean_absolute_difference_in_changes_between_members_as_percent_of_their_mean_size": 20.2}, "B2GP-PLYP-D3(BJ) against ωB97M-V": {"on_each_member's_sign": {"agree": 4, "disagree": 0}, "on_each_pair's_order": {"agree": 6, "disagree": 0}, "mean_difference": 0.115, "mean_absolute_difference_as_percent_of_the_mean_size": 8.4, "mean_absolute_difference_in_changes_between_members_as_percent_of_their_mean_size": 5.5}, "CCSD(T) against ωB97M-V": {"on_each_member's_sign": {"agree": 4, "disagree": 0}, "on_each_pair's_order": {"agree": 6, "disagree": 0}, "mean_difference": -0.0125, "mean_absolute_difference_as_percent_of_the_mean_size": 1.3, "mean_absolute_difference_in_changes_between_members_as_percent_of_their_mean_size": 7.1}}}]}